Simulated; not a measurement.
{"material": "amorphous SiO₂/largely crystalline HfO₂ with an oxide layer of 50% Po and 50% Ta", "family": "dipole layers between amorphous silica and largely crystalline hafnia", "design": {"dopant": "Po", "codopant": "Ta", "share": 50}, "added_cations_1e14_per_cm2": {"Po": 3.63, "Ta": 3.63}, "method": "Learned potentials made this structure. NEP89 quenched the two films, and PET-MAD relaxed them, and then, with every mass set to 25 u, melted the middle of the stack at 5000 K, held it at 3200 K for 4.5 ps, cooled it to 1400 K in 9 ps and then to 100 K, and relaxed it. r²SCAN at 500 eV (PAW, Γ point, dipole correction) then relaxed it for up to 12 steps, towards 0.12 eV/Å. Atoms tagged 0 stayed where the potentials put them, and those tagged 2 moved as one body. The undoped stacks' and crystalline oxides' values were calculated beforehand in the DFT code, with the same PAW files. A threshold shift is the vacuum step of a blank, which is the same stack with a layer of HfO₂, less this stack's.", "check_against_measurements": "This method missed its check: for six elements, differences between mean shifts were 0.32 V off, where 0.25 was allowed and predicting no change gives 0.44. That supports a large change's direction, and not its size. The other quantities are unchecked. No measured shift was compared for Po.", "limits": "There is no silicon channel, gate metal or fixed charge, and the layer was put at the interface by hand. The potentials have no explicit long-range electrostatics. PET-MAD's energies favour large dipoles more than r²SCAN's do, so it probably exaggerates differences between layers. The slab's free faces can set its gap. The melt's height is fixed by an assumed volume for each oxide, which the added thickness mostly repeats.", "note": "This is one small glass. Its step scatters from glass to glass by 0.6 to 1.2 V, depending on the layer, so only the mean of many is a prediction. A state's shares are as the DFT code divides it among the atoms, and another division would give other shares.", "zero_of_the_shifts": "The blank only adds HfO₂ to HfO₂, which should shift nothing, yet its vacuum step lies 0.26 ± 0.05 V from that of the stack with no layer, for an unknown cause. So the zero of these shifts is unsure by about that much, and those from the blank were mostly more negative than the measured ones.", "threshold_shift_of_all_cells_V": {"mean": -0.796, "standard_error": 0.076, "cells": 125, "mean_from_the_stack_with_no_layer": -0.512}, "r2SCAN": {"vacuum_step_hafnia_less_silica_eV": -1.09, "slab_gap_eV": 0.74, "highest_filled_state_shares": {"O": 0.94, "Si": 0.06, "Hf": 0.0, "Ta": 0.0, "Po": 0.0}, "lowest_empty_state_shares": {"O": 0.48, "Si": 0.03, "Hf": 0.0, "Ta": 0.0, "Po": 0.49}, "threshold_shift_V": 0.342, "largest_force_left_eV_per_angstrom": 0.055, "dopants": {"Po": {"effective_coordination_number": 3.24, "oxygen_bond_angstrom": 2.058, "share_of_its_oxygens_on_Si": 0.33, "share_of_its_oxygens_on_Hf": 0.25}, "Ta": {"effective_coordination_number": 5.05, "oxygen_bond_angstrom": 1.943, "share_of_its_oxygens_on_Si": 0.16, "share_of_its_oxygens_on_Hf": 0.63}}, "Si_O_Si_bridges": 43, "oxygens_on_one_Si": 10, "O_O_bonds": 0}, "structure_from_the_learned_potentials": {"cell_angstrom": [10.5, 10.5, 29.0], "elements": "O Si Si O Si Si O O O O O O O O Si Si O Si O O Si O Si O O O O O O O O O Si Si Si Si O Si O O O O O O O O O Si Si Si O O Si O Si Si Si O O Si O Si O O O O O O O O Si O O O O Hf O Hf Hf O O Hf O O Hf O O O O O O O O O Hf O O O O Hf Hf O Hf Hf Hf O O Hf O Hf O O Hf Hf Hf O Hf O Hf Hf O Hf O O O O O O O O O O O O Hf O O Hf O O Hf Hf O O O Ta O O Ta O O Po Ta O O O O Ta O Po O O O O Po O O O Po O", "tags": "00111101010010011110101010000111100000111001111110000100010111100000100121211221211121122222111212121221122221222221121211111112212111122221121211111111111111111111111111", "positions_angstrom": [[3.792, 8.636, 7.422], [7.759, 6.128, 5.689], [9.737, 1.072, 9.181], [6.996, 7.351, 10.989], [10.437, 8.776, 8.613], [1.661, 10.222, 10.57], [2.529, 9.743, 5.493], [4.321, 4.884, 9.637], [0.84, 8.974, 7.296], [9.717, 7.372, 8.654], [9.82, 1.981, 7.825], [0.315, 0.647, 5.805], [0.995, 8.889, 9.863], [5.934, 2.507, 5.399], [5.158, 8.145, 8.163], [6.097, 9.896, 13.577], [8.655, 5.79, 12.304], [3.192, 1.275, 8.773], [6.211, 2.966, 9.411], [5.305, 6.587, 7.781], [8.928, 2.128, 11.852], [7.894, 6.068, 7.3], [5.978, 2.459, 12.897], [7.062, 10.428, 5.353], [8.82, 1.821, 10.262], [6.581, 5.103, 5.241], [7.075, 1.338, 7.551], [5.059, 8.904, 5.116], [7.426, 7.683, 5.28], [4.981, 8.387, 9.732], [1.939, 9.608, 12.055], [6.372, 0.366, 10.004], [7.704, 5.888, 10.999], [0.003, 4.905, 5.828], [1.467, 10.311, 6.578], [2.9, 5.617, 5.622], [6.392, 8.9, 7.421], [5.436, 4.038, 5.706], [4.979, 2.989, 11.718], [6.462, 4.909, 11.128], [9.918, 3.462, 11.938], [0.161, 3.307, 5.675], [8.515, 2.015, 5.502], [7.533, 2.582, 12.438], [9.622, 0.944, 12.721], [0.64, 0.972, 10.15], [2.826, 2.741, 9.332], [10.037, 5.015, 12.591], [6.111, 1.41, 8.872], [7.073, 1.446, 5.932], [10.377, 5.223, 7.427], [4.625, 1.343, 8.13], [3.629, 8.592, 5.786], [8.62, 5.366, 9.716], [6.535, 8.962, 5.782], [9.963, 1.967, 6.204], [4.356, 5.309, 8.046], [2.299, 6.503, 18.27], [9.2, 5.596, 5.107], [5.429, 3.894, 10.435], [3.075, 0.172, 9.971], [5.493, 7.965, 11.211], [9.424, 10.039, 8.78], [1.372, 5.433, 5.154], [4.016, 4.548, 5.035], [2.956, 5.472, 7.247], [5.168, 4.098, 7.321], [2.117, 0.875, 7.651], [10.459, 4.898, 14.116], [3.246, 7.139, 5.214], [9.157, 5.873, 8.28], [4.362, 4.921, 15.629], [4.25, 7.556, 23.965], [2.231, 7.293, 13.764], [0.753, 10.37, 23.92], [6.232, 0.626, 19.875], [4.312, 9.003, 20.376], [0.752, 3.751, 22.43], [4.253, 9.002, 22.443], [2.184, 1.621, 19.039], [6.004, 5.166, 21.948], [4.002, 6.127, 17.287], [7.446, 9.266, 20.313], [8.032, 4.876, 15.613], [4.251, 3.75, 22.432], [4.143, 3.904, 20.366], [0.617, 7.98, 16.528], [6.004, 10.416, 21.959], [0.751, 5.116, 23.905], [7.75, 10.37, 23.92], [7.754, 5.117, 23.905], [2.502, 5.164, 21.949], [8.116, 1.029, 19.168], [5.731, 9.948, 18.363], [2.264, 5.152, 19.867], [7.749, 2.312, 23.961], [4.021, 1.378, 17.138], [7.749, 7.557, 23.964], [1.589, 4.987, 16.092], [6.001, 6.412, 23.535], [0.99, 7.98, 18.558], [4.25, 2.31, 23.963], [0.752, 9.004, 22.445], [8.804, 1.358, 17.222], [9.265, 5.838, 19.839], [2.502, 2.636, 22.148], [9.502, 7.889, 22.154], [7.752, 9.003, 22.444], [9.5, 10.416, 21.964], [5.838, 7.958, 19.406], [6.001, 7.889, 22.152], [2.501, 10.417, 21.961], [9.501, 6.411, 23.535], [9.5, 1.169, 23.544], [2.501, 6.412, 23.535], [5.358, 7.669, 17.449], [9.367, 9.898, 19.716], [0.752, 2.312, 23.96], [2.714, 10.368, 19.878], [6.001, 1.165, 23.542], [7.273, 6.508, 19.661], [4.497, 9.395, 16.688], [0.804, 3.988, 20.319], [3.262, 7.761, 16.044], [10.172, 0.07, 18.029], [8.568, 0.172, 15.677], [2.621, 9.318, 18.19], [9.501, 2.637, 22.15], [4.256, 10.368, 23.917], [9.709, 5.32, 18.007], [4.253, 5.116, 23.906], [4.28, 1.135, 20.218], [0.859, 9.397, 20.261], [10.088, 2.725, 16.546], [10.039, 4.661, 16.193], [9.502, 5.164, 21.948], [6.0, 2.637, 22.149], [7.75, 3.751, 22.431], [2.502, 7.89, 22.153], [4.633, 6.29, 19.461], [6.067, 4.702, 19.68], [2.502, 1.167, 23.543], [7.896, 4.135, 20.303], [0.752, 7.556, 23.964], [2.909, 10.128, 15.522], [9.389, 10.111, 14.092], [4.288, 6.942, 11.75], [0.652, 0.009, 15.071], [3.898, 2.49, 18.759], [5.875, 4.872, 17.594], [9.463, 8.019, 19.014], [2.652, 4.529, 14.454], [6.444, 4.013, 15.929], [2.512, 2.509, 14.798], [0.726, 6.592, 20.114], [5.72, 0.946, 13.333], [3.182, 4.147, 18.14], [1.58, 8.633, 15.133], [5.848, 3.402, 14.201], [1.914, 1.293, 16.329], [10.388, 8.52, 13.964], [0.728, 5.625, 11.625], [7.133, 2.47, 16.613], [5.437, 9.089, 12.341], [1.386, 3.616, 10.518], [7.694, 9.564, 13.449], [5.858, 2.566, 19.036], [5.587, 9.5, 15.058], [2.269, 7.47, 11.782], [2.367, 3.389, 12.13]]}, "structure_after_r2SCAN": {"cell_angstrom": [10.5, 10.5, 29.0], "elements": "O Si Si O Si Si O O O O O O O O Si Si O Si O O Si O Si O O O O O O O O O Si Si Si Si O Si O O O O O O O O O Si Si Si O O Si O Si Si Si O O Si O Si O O O O O O O O Si O O O O Hf O Hf Hf O O Hf O O Hf O O O O O O O O O Hf O O O O Hf Hf O Hf Hf Hf O O Hf O Hf O O Hf Hf Hf O Hf O Hf Hf O Hf O O O O O O O O O O O O Hf O O Hf O O Hf Hf O O O Ta O O Ta O O Po Ta O O O O Ta O Po O O O O Po O O O Po O", "tags": "00111101010010011110101010000111100000111001111110000100010111100000100121211221211121122222111212121221122221222221121211111112212111122221121211111111111111111111111111", "positions_angstrom": [[3.792, 8.636, 7.422], [7.759, 6.128, 5.689], [9.654, 1.061, 9.157], [6.864, 7.327, 10.962], [10.427, 8.785, 8.604], [1.63, 10.263, 10.586], [2.529, 9.743, 5.493], [4.34, 4.909, 9.631], [0.84, 8.974, 7.296], [9.735, 7.365, 8.669], [9.82, 1.981, 7.825], [0.315, 0.647, 5.805], [0.976, 8.937, 9.851], [5.934, 2.507, 5.399], [5.158, 8.145, 8.163], [5.921, 9.961, 13.509], [8.688, 5.946, 12.224], [3.191, 1.313, 8.764], [6.191, 2.941, 9.426], [5.305, 6.587, 7.781], [8.755, 2.146, 11.799], [7.894, 6.068, 7.3], [5.778, 2.468, 12.858], [7.062, 10.428, 5.353], [8.734, 1.836, 10.206], [6.581, 5.103, 5.241], [7.075, 1.338, 7.551], [5.059, 8.904, 5.116], [7.426, 7.683, 5.28], [4.879, 8.375, 9.717], [1.9, 9.599, 12.046], [6.375, 0.311, 9.984], [7.661, 5.916, 10.974], [0.003, 4.905, 5.828], [1.467, 10.311, 6.578], [2.9, 5.617, 5.622], [6.392, 8.9, 7.421], [5.436, 4.038, 5.706], [4.821, 3.07, 11.68], [6.501, 4.85, 11.158], [9.676, 3.517, 11.86], [0.161, 3.307, 5.675], [8.515, 2.015, 5.502], [7.341, 2.473, 12.411], [9.54, 1.008, 12.645], [0.567, 0.989, 10.136], [2.773, 2.795, 9.266], [9.973, 5.015, 12.513], [6.112, 1.367, 8.892], [7.073, 1.446, 5.932], [10.377, 5.223, 7.427], [4.625, 1.343, 8.13], [3.629, 8.592, 5.786], [8.586, 5.38, 9.702], [6.535, 8.962, 5.782], [9.963, 1.967, 6.204], [4.356, 5.309, 8.046], [2.157, 6.735, 18.193], [9.2, 5.596, 5.107], [5.42, 3.904, 10.417], [3.028, 0.263, 10.004], [5.364, 7.944, 11.196], [9.386, 10.025, 8.756], [1.372, 5.433, 5.154], [4.016, 4.548, 5.035], [2.956, 5.472, 7.247], [5.168, 4.098, 7.321], [2.117, 0.875, 7.651], [10.348, 4.865, 14.042], [3.246, 7.139, 5.214], [9.157, 5.873, 8.28], [4.182, 5.05, 15.509], [4.059, 7.746, 23.849], [2.046, 7.29, 13.697], [0.561, 10.56, 23.804], [6.033, 0.784, 19.766], [4.115, 9.188, 20.246], [0.561, 3.94, 22.314], [4.061, 9.192, 22.327], [1.996, 1.798, 18.905], [5.813, 5.355, 21.833], [3.82, 6.27, 17.184], [7.251, 9.439, 20.199], [7.883, 5.008, 15.487], [4.06, 3.939, 22.317], [3.949, 4.078, 20.244], [0.459, 8.116, 16.409], [5.813, 10.605, 21.843], [0.56, 5.306, 23.79], [7.558, 10.559, 23.804], [7.563, 5.307, 23.79], [2.311, 5.354, 21.834], [7.922, 1.172, 19.042], [5.538, 10.11, 18.255], [2.069, 5.344, 19.758], [7.558, 2.502, 23.845], [3.822, 1.519, 17.055], [7.558, 7.746, 23.848], [1.425, 5.202, 16.004], [5.81, 6.602, 23.42], [0.79, 8.165, 18.442], [4.059, 2.5, 23.848], [0.561, 9.194, 22.33], [8.635, 1.497, 17.124], [9.09, 6.008, 19.736], [2.311, 2.825, 22.032], [9.311, 8.079, 22.038], [7.56, 9.193, 22.328], [9.309, 10.606, 21.848], [5.657, 8.115, 19.308], [5.81, 8.079, 22.037], [2.31, 10.606, 21.845], [9.31, 6.6, 23.42], [9.309, 1.358, 23.429], [2.31, 6.601, 23.42], [5.17, 7.814, 17.363], [9.174, 10.066, 19.612], [0.56, 2.502, 23.844], [2.531, 10.548, 19.77], [5.81, 1.354, 23.426], [7.096, 6.674, 19.54], [4.322, 9.536, 16.593], [0.612, 4.173, 20.192], [3.106, 7.884, 15.926], [10.018, 0.224, 17.925], [8.414, 0.306, 15.585], [2.4, 9.561, 18.031], [9.309, 2.827, 22.034], [4.064, 10.558, 23.801], [9.553, 5.497, 17.893], [4.061, 5.305, 23.79], [4.089, 1.322, 20.115], [0.679, 9.579, 20.138], [9.958, 2.853, 16.499], [9.882, 4.777, 16.115], [9.311, 5.354, 21.832], [5.808, 2.826, 22.033], [7.559, 3.941, 22.315], [2.311, 8.08, 22.037], [4.463, 6.448, 19.369], [5.893, 4.875, 19.584], [2.31, 1.356, 23.427], [7.721, 4.307, 20.182], [0.56, 7.746, 23.848], [2.749, 10.245, 15.398], [9.25, 10.189, 14.014], [4.135, 6.924, 11.703], [0.484, 0.085, 14.989], [3.722, 2.679, 18.657], [5.704, 5.028, 17.482], [9.274, 8.198, 18.901], [2.462, 4.573, 14.43], [6.291, 4.163, 15.831], [2.289, 2.637, 14.908], [0.53, 6.777, 20.0], [5.4, 0.968, 13.249], [2.985, 4.327, 18.021], [1.441, 8.73, 15.016], [5.679, 3.441, 14.142], [1.737, 1.317, 16.356], [10.235, 8.594, 13.828], [0.784, 5.501, 11.622], [6.977, 2.636, 16.538], [5.275, 9.04, 12.349], [1.273, 3.422, 10.502], [7.528, 9.731, 13.351], [5.668, 2.728, 18.922], [5.464, 9.58, 15.007], [2.145, 7.471, 11.736], [2.075, 2.95, 12.134]]}, "run_times": ["melt and quench of 2 cells with the learned potential PET-MAD, 64 runs (170 atoms): 2,126 to 9,686 s each on 4 vCPUs (AMD EPYC, Intel Xeon).", "r²SCAN relaxation, 126 runs (170 atoms): 477 to 2,727 s each on 16 vCPUs (AMD EPYC, Intel Xeon).", "HSE06 single point, 4 runs (170 atoms): 732 to 1,342 s each on 16 vCPUs (AMD EPYC, Intel Xeon)."]}